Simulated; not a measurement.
{"formula": "SrPd2Sn2", "space_group": "P2_1/m", "property": "Bader charges", "method": {"name": "r²SCAN, with Bader's analysis of the density", "program": "our DFT code", "known_error": "In our tests on over 100 crystals, our DFT code's and VASP's mean charges of an element differed by 0.01 e in the median, and by about 0.3 e at most, in perchlorates, where our DFT code's match a calculation with all the electrons."}, "notes": ["Sites are numbered by element in the order of the structure's list, and are given only where an element's atoms differ by 0.05 e or more.", "A Bader charge is not an oxidation state: in a salt it's usually smaller, and in an alloy it also counts how the atoms share the space.", "Our own script averages the atoms' charges, and gives any maximum of the density on a bond between two like atoms of a non-metal or metalloid to those atoms.", "Electrons between the atoms, as in an electride, count as an atom's unless the density has a maximum there.", "The values leave out spin–orbit coupling."], "structure": {"cell": {"a": 4.663, "b": 4.642, "c": 10.766, "beta": 91.17}, "sites": [["Sr", "2e", 0.2419, 0.25, 0.2452], ["Pd", "2e", 0.2581, 0.25, 0.6314], ["Pd", "2e", 0.78, 0.25, 0.0003], ["Sn", "2e", 0.2721, 0.25, 0.8799], ["Sn", "2e", 0.7518, 0.25, 0.5002]], "relaxed_in": "r²SCAN", "starting_structure": "a calculated one, made by putting other elements into a structure from the Materials Project or the Crystallography Open Database and relaxing it with the learned potential PET-OMat"}, "values": {"mean_charges_e": {"Sr": 1.43, "Pd": -0.88, "Sn": 0.17}, "charges_of_unlike_sites_e": {"Pd1": -0.99, "Pd2": -0.78}, "mean_basin_volumes_Å3": {"Sr": 19.6, "Pd": 24.1, "Sn": 24.3}}, "ground_state": {"method": "r²SCAN", "program": "our DFT code", "energy_above_hull_meV_per_atom": 0, "magnetic_order": "none"}, "run_times": {"this_property": ["Our DFT code, r²SCAN single point with Bader charges (10 atoms, 384 k-points): 17 s on 16 vCPUs (AMD EPYC)."]}}